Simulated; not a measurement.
{"formula": "ScAsS3", "space_group": "Pnma", "property": "point defect", "of": {"defect": "F on S's site", "site": ["S", "4c", 0.4926, 0.25, 0.6183]}, "method": {"name": "HSE06 supercell at one k-point, with the atoms held where r²SCAN+rVV10 left them after a search in PBEsol, and corrected for its size", "program": "VASP 6.6.1, with our DFT code for the band gap and the permittivities, and pydefect 0.10.1 for the correction"}, "notes": ["Charges from +1 to −1 were calculated, in a supercell of 60 atoms whose images lie 9.5 Å apart. There, at one mean-value k-point, away from Γ, VASP relaxed 13 defect structures with PBEsol, and then, with r²SCAN+rVV10, the best at each charge that the defect held. A relaxation stops, often at its first step in the second functional, once it is predicted to gain under 4 meV more in the first or 8 meV in the second, and that gain is counted. One that runs out of steps may have up to 50 meV left. The size correction (after Kumagai and Oba) uses a static permittivity of 14 to 21 by axis. Of three sites it is on the one that is lowest at a charge of +1, by 0.13 and 0.76 eV in PBEsol. Its other charges were started only there, and on another site its levels may differ.", "Only the nearest neighbours are listed, so longer bonds may be left out."], "caution": "Some of these results are doubtful; see the notes after them.", "structure": {"cell": {"a": 9.532, "b": 3.614, "c": 12.889}, "sites": [["Sc", "4c", 0.1503, 0.25, 0.0364], ["As", "4c", 0.0607, 0.25, 0.639], ["S", "4c", 0.1624, 0.25, 0.478], ["S", "4c", 0.304, 0.25, 0.2062], ["S", "4c", 0.4926, 0.25, 0.6183]], "relaxed_in": "r²SCAN+rVV10", "starting_structure": "a calculated one from the Alexandria database"}, "values": {"host_band_gap_eV": 1.59, "stable_charges": [1, 0], "transition_levels": [{"charges": "+1/0", "above_valence_band_eV": null, "below_conduction_band_eV": null}]}, "ground_state": {"method": "r²SCAN+rVV10", "program": "our DFT code", "energy_above_hull_meV_per_atom": 48, "magnetic_order": "none"}, "notes_on_the_results": {"notes": ["VASP then ran HSE06 on three of the defect's structures and on the perfect cell, with the atoms held. Those are the states that were stable in r²SCAN or might become so, and the hybrid hasn't tested any other charge. The valence-band top is the perfect cell's highest level, moved by r²SCAN's step from its k-point to the true top, and the gap of 1.6 eV is HSE06's by our DFT code.", "A carrier is widely spread in the hybrid. In so small a cell its exchange with itself and the size correction then make its level too deep, so that isn't settled.", "As the Fermi level rises through the gap, the defect's charge goes from +1 to 0. (+1/0) isn't settled, and came out 1.53 eV above the valence-band top and 0.07 eV below the conduction-band bottom. No negative state was found to be stable in the gap (though the crossing (0/−1) lies only 0.32 eV inside the conduction band).", "Counting from the valence-band top, the study from r²SCAN+rVV10's energies, in the same gap, has (+1/0) shallow, about 0.029 eV from the conduction-band bottom by a hydrogen-like model.", "At a charge of +1, it has 3 Sc at 2.20 Å, where S had 3 Sc at 2.50 Å, and lies 0.6 Å off the site. At a charge of 0, with one unpaired electron and 61% of the atoms' spin on six As, it has 3 Sc at 2.19 to 2.22 Å, where S had 3 Sc at 2.50 Å, and lies 0.6 Å off the site.", "At a charge of 0 a carrier has a wide orbital, which in so small a cell gains up to 0.10 eV too much by exchange with itself, so it may be bound that much less.", "At a charge of −1 the extra electrons spread widely from each of the search's usual starting structures that settled in PBEsol, whose conduction band lies too low. So four distorted starting structures were relaxed again at a k-point where that band lies 0.75 eV higher. The lowest structure that kept those electrons localised was relaxed in r²SCAN+rVV10 at the usual k-point, and kept them there too.", "The remaining notes are on the crystal's structure and ground state.", "At its size, the gap in r²SCAN+rVV10 is typically 20 to 40% too narrow, by our tests, and can be under half the real one."], "on_the_method": {"known_error": "Twenty donors' levels were 0.13 eV from measured ones on average, but the eight deeper than 0.1 eV were 0.3 off and the worst 1.2."}}, "run_times": {"this_property": ["Our DFT code, r²SCAN single point, 2 runs (20 atoms): 14 s (20 k-points) and 29 s (84 k-points) on 4 vCPUs (AMD EPYC).", "Our DFT code, r²SCAN single point with band energies (20 atoms, 20 k-points, bands at 66 k-points): 11 s on 16 vCPUs (AMD EPYC).", "Our DFT code, r²SCAN single point with band energies, 5 runs (20 atoms): from 13 s (20 k-points, bands at 5 k-points) to 19 s (20 k-points, bands at 14 k-points) on 4 vCPUs (AMD EPYC), summing to 83 s.", "Our DFT code, HSE06 single point with band energies (20 atoms, 48 k-points, bands at 2 k-points): 2.0 min on 32 vCPUs (AMD EPYC).", "Our DFT code, r²SCAN DFPT Γ-point phonons, permittivity and Born charges with their ground state (20 atoms, 60 k-points, further k-points of its own for the field's response): 2.6 min on 16 vCPUs (AMD EPYC).", "pydefect, finite-size charge corrections, 15 runs: 2 to 5 s each on 4 vCPUs, summing to 39 s.", "Its runs, timed or not, include those on the perfect crystal, and the semilocal search for the defect's structures."]}}